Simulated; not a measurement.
{"material": "Ba₀.₅Sr₀.₅Zr₀.₅Sn₀.₅O₃/Ba₀.₅Pb₀.₅Zr₀.₅Hf₀.₅O₃ on Ba₀.₅Pb₀.₅Zr₀.₅Hf₀.₅O₃(001)", "family": "junctions of perovskite oxides", "design": {"substrate": "Ba0.5Pb0.5Zr0.5Hf0.5O3", "face": "001", "first": "Ba0.5Sr0.5Zr0.5Sn0.5O3", "second": "Ba0.5Pb0.5Zr0.5Hf0.5O3"}, "junction": "Ba₀.₅Sr₀.₅Zr₀.₅Sn₀.₅O₃/Ba₀.₅Pb₀.₅Zr₀.₅Hf₀.₅O₃ on Ba₀.₅Pb₀.₅Zr₀.₅Hf₀.₅O₃(001)", "structure": "perovskite", "substrate": "Ba₀.₅Pb₀.₅Zr₀.₅Hf₀.₅O₃", "face": "(001)", "method": {"program": "dft", "version": "0.2.0 for most permittivities and relaxations of superlattices", "settings": "PAW at 520 eV. Each layer is relaxed in r²SCAN as a strained bulk crystal. Its band edges are those of a dielectric-dependent hybrid, which is PBE0 with its share of exact exchange set once to the inverse of the layer's electronic permittivity in r²SCAN. r²SCAN adds the shifts from a finer k-mesh and from spin–orbit coupling. The potentials at the atoms of an r²SCAN superlattice line up the two layers, whose middles are held while the interfaces relax, and the barriers are the mean of its two interfaces'."}, "check_against_measurements": {"summary": "The barrier for holes was compared with five measured junctions (Schafranek et al., 2011; Treske et al., 2015; Baniecki et al., 2017; Kim et al., 2019; Hoffmann et al., 2026), which are too few for a verdict. Two of the five are photoemission values that their authors think 0.3 and 0.4 eV too small, and two more junctions were left out since laboratories disagree. Its mean error was 0.58 eV in a value, more than the measured values' mean size of 0.34 eV, and 0.43 eV in a change between two junctions, which beats predicting no change (0.73 eV) only through one of the five. Two barriers calculated as 1.1 eV were measured as 0.16 and 0.30 eV, and one calculated as −0.54 eV as 0.15 eV. HSE06, which hadn't been chosen beforehand, did better on the same five, with 0.37 eV in a value and 0.16 eV in a change. The barrier for electrons did worse than predicting no change, with a mean error of 1.2 eV on six junctions, whose values were derived from valence offsets and gaps, or from tunnelling fits that their authors call underestimates (Kim et al., 2017 and 2019; Cho et al., 2021). Alloys and the gaps are unchecked.", "properties": {"barrier for holes": {"bar": "missed, with too few cases, an error in a change of 0.43 eV, against a bar of 0.35 and 0.73 for predicting no change, and an error in a value of 0.58 eV, against a bar of 0.17", "least_change_taken_as_resolved": "0.75 eV"}}, "failed": {"barrier for electrons": "an error in a change of 0.83 eV, against a bar of 0.13 and 0.27 for predicting no change"}}, "warnings": "An alloy is one small ordered cell, the interfaces are undoped, and the atoms don't vibrate. Whether a layer could be grown, or would relax its strain, separate or take another structure, is untested. Each bulk layer keeps a centre of inversion, so a ferroelectric is calculated unpolarised. The superlattice's free planes can polarise. In five junctions with a titanate, barring their moves in the plane changed the r²SCAN line-up by up to 0.05 eV. Relaxed in the DFT code's r²SCAN, eleven alloys' lattice constants lay from 0.1% below to 0.8% above the interpolated ones, so an alloy's strains can be out by that much. Two B cations in equal amounts are in rock-salt order, whose gap may be far from a random alloy's. The layers share an AO plane at one interface and a BO₂ plane at the other, and the barriers are the mean of the two. Those planes leave no charge even where the cations' valences differ, so any electron gas is left out.", "definitions": "The barrier for electrons is the second layer's conduction edge less the first's, and that for holes is the first's valence edge less the second's. Of the four methods, the last is the result, and the only one that the check against measurements speaks of. The substrate only sets the lattice in the plane. Strain is positive under tension, against a lattice that in an alloy is interpolated linearly between calculated ones.", "barriers_from_the_first_layer_into_the_second_eV": {"r²SCAN": {"electrons": -0.651, "holes": -0.359}, "HSE06": {"electrons": -0.667, "holes": -0.648}, "dielectric-dependent hybrid": {"electrons": -0.81, "holes": -0.867}, "that hybrid with spin–orbit coupling": {"electrons": -1.148, "holes": -0.867}}, "calculated_alignment": "straddling (type I)", "layers": [{"material": "Ba₀.₅Sr₀.₅Zr₀.₅Sn₀.₅O₃", "is_an_ordered_model_of_an_alloy": true, "strains_along_the_cell_vectors_in_the_plane_percent": [0.81, 0.81], "principal_strains_in_the_plane_percent": [0.81, 0.81], "strain_along_the_growth_percent": -0.5, "mean_bonds_A": {"Zr–O": 2.095, "Sn–O": 2.069}, "mean_B_O_B_angles_degrees": {"in the plane": 170.6, "across the plane": 164.7}, "electronic_permittivity_r2scan": 4.15, "share_of_exact_exchange": 0.241, "orbitals_of_the_edges_r2scan": {"valence": {"O 2p": 0.996}, "conduction": {"O 2s": 0.143, "O 2p": 0.111, "Zr 5s": 0.009, "Zr 4d": 0.372, "Sn 5s": 0.36}}, "gap_eV": {"r²SCAN": 4.728, "HSE06": 5.787, "dielectric-dependent hybrid": 6.455, "that hybrid with spin–orbit coupling": 6.456}, "structure_before_relaxing_A": {"symbols": ["O", "O", "O", "O", "O", "O", "O", "O", "O", "O", "O", "O", "Zr", "Sn", "Sn", "Zr", "Ba", "Sr", "Ba", "Sr"], "cell": [[5.878, 0.0, 0.0], [0.0, 5.878, 0.0], [0.0, 0.0, 8.206376]], "positions": [[1.32255, 1.61645, -0.205166], [4.26155, 1.32255, 0.205166], [1.61645, 4.55545, -0.205166], [4.55545, 4.26155, 0.205166], [0.29389, 0.0, 2.051594], [2.64511, 2.939, 2.051594], [1.32255, 1.61645, 4.308354], [4.26155, 1.32255, 3.898022], [1.61645, 4.55545, 4.308354], [4.55545, 4.26155, 3.898022], [-0.29389, 0.0, 6.154782], [3.23289, 2.939, 6.154782], [0.0, 0.0, 0.0], [2.939, 2.939, 0.0], [0.0, 0.0, 4.103188], [2.939, 2.939, 4.103188], [2.939, 0.0, 2.051594], [0.0, 2.939, 2.051594], [2.939, 0.0, 6.154782], [0.0, 2.939, 6.154782]]}, "structure_after_relaxing_A": {"symbols": ["O", "O", "O", "O", "O", "O", "O", "O", "O", "O", "O", "O", "Zr", "Sn", "Sn", "Zr", "Ba", "Sr", "Ba", "Sr"], "cell": [[5.878, 0.0, 0.0], [0.0, 5.878, 0.0], [0.001695, 0.001931, 8.204764]], "positions": [[1.396918, 1.562724, 7.948337], [4.359149, 1.436275, 0.003645], [1.520546, 4.443656, 8.201119], [4.482778, 4.317206, 0.256427], [0.159278, 0.223518, 2.065694], [2.710886, 2.785834, 2.03669], [1.377982, 1.545833, 4.358808], [4.375026, 1.420056, 4.097604], [1.50467, 4.459874, 4.10716], [4.501713, 4.334097, 3.845956], [5.720417, -0.221587, 6.139069], [3.168809, 3.094096, 6.168074], [-0.0, 0.0, 0.0], [2.939, 2.939, 0.0], [0.000848, 0.000965, 4.102382], [2.939848, 2.939965, 4.102382], [2.956385, -0.016829, 2.051147], [0.032489, 2.905276, 2.051104], [2.92331, 0.01876, 6.153616], [-0.030793, 2.974655, 6.15366]]}}, {"material": "Ba₀.₅Pb₀.₅Zr₀.₅Hf₀.₅O₃", "is_an_ordered_model_of_an_alloy": true, "strains_along_the_cell_vectors_in_the_plane_percent": [0.0, 0.0], "principal_strains_in_the_plane_percent": [0.0, 0.0], "strain_along_the_growth_percent": 0.52, "mean_bonds_A": {"Zr–O": 2.104, "Hf–O": 2.089}, "mean_B_O_B_angles_degrees": {"in the plane": 167.9, "across the plane": 164.2}, "electronic_permittivity_r2scan": 5.04, "share_of_exact_exchange": 0.198, "orbitals_of_the_edges_r2scan": {"valence": {"O 2p": 0.792, "Pb 6s": 0.2}, "conduction": {"O 2s": 0.011, "O 2p": 0.025, "Zr 4d": 0.509, "Hf 5d": 0.357, "Pb 6p": 0.096}}, "gap_eV": {"r²SCAN": 3.717, "HSE06": 4.472, "dielectric-dependent hybrid": 4.778, "that hybrid with spin–orbit coupling": 4.44}, "structure_before_relaxing_A": {"symbols": ["O", "O", "O", "O", "O", "O", "O", "O", "O", "O", "O", "O", "Zr", "Hf", "Hf", "Zr", "Ba", "Pb", "Ba", "Pb"], "cell": [[5.878, 0.0, 0.0], [0.0, 5.878, 0.0], [0.0, 0.0, 8.313]], "positions": [[1.32255, 1.61645, -0.207819], [4.26155, 1.32255, 0.207819], [1.61645, 4.55545, -0.207819], [4.55545, 4.26155, 0.207819], [0.293909, 0.0, 2.07825], [2.645091, 2.939, 2.07825], [1.32255, 1.61645, 4.364319], [4.26155, 1.32255, 3.948681], [1.61645, 4.55545, 4.364319], [4.55545, 4.26155, 3.948681], [-0.293909, 0.0, 6.23475], [3.232909, 2.939, 6.23475], [0.0, 0.0, 0.0], [2.939, 2.939, 0.0], [0.0, 0.0, 4.1565], [2.939, 2.939, 4.1565], [2.939, 0.0, 2.07825], [0.0, 2.939, 2.07825], [2.939, 0.0, 6.23475], [0.0, 2.939, 6.23475]]}, "structure_after_relaxing_A": {"symbols": ["O", "O", "O", "O", "O", "O", "O", "O", "O", "O", "O", "O", "Zr", "Hf", "Hf", "Zr", "Ba", "Pb", "Ba", "Pb"], "cell": [[5.878, 0.0, 0.0], [-0.0, 5.878, 0.0], [0.006173, 0.005636, 8.356501]], "positions": [[1.367046, 1.59426, 8.149444], [4.275969, 1.346695, 0.003481], [1.608205, 4.536941, 8.35302], [4.517128, 4.289376, 0.207057], [0.141068, 0.255411, 2.098287], [2.684227, 2.803334, 2.079883], [1.355016, 1.579445, 4.385498], [4.290059, 1.340962, 4.177852], [1.594114, 4.542674, 4.178649], [4.529157, 4.304191, 3.971003], [5.743105, -0.249775, 6.258214], [3.199946, 3.080302, 6.276618], [0.0, 0.0, 0.0], [2.939, 2.939, 0.0], [0.003087, 0.002818, 4.178251], [2.942087, 2.941818, 4.178251], [2.981454, -0.039874, 2.089467], [0.167393, 2.773011, 2.088978], [2.90272, 0.04551, 6.267034], [-0.16122, 3.110625, 6.267523]]}}], "superlattice": {"thicknesses_A": {"Ba₀.₅Pb₀.₅Zr₀.₅Hf₀.₅O₃": 23.0, "Ba₀.₅Sr₀.₅Zr₀.₅Sn₀.₅O₃": 26.7}, "atoms_held": [1, 3, 6, 8, 11, 14, 17, 20, 23, 26, 29, 31, 34, 36, 39, 42, 45, 48, 51, 53, 56, 59, 63, 66, 70, 73, 76, 79, 82, 85, 89, 92, 95, 98, 102, 105, 108, 111, 115, 118], "structure_before_relaxing_A": {"symbols": ["O", "O", "O", "O", "O", "O", "O", "O", "O", "O", "O", "O", "O", "O", "O", "O", "O", "O", "O", "O", "O", "O", "O", "O", "O", "O", "O", "O", "O", "O", "O", "O", "O", "Zr", "Zr", "Zr", "Hf", "Hf", "Hf", "Hf", "Hf", "Zr", "Zr", "Zr", "Ba", "Ba", "Ba", "Pb", "Pb", "Pb", "Ba", "Ba", "Pb", "Pb", "Pb", "O", "O", "O", "O", "O", "O", "O", "O", "O", "O", "O", "O", "O", "O", "O", "O", "O", "O", "O", "O", "O", "O", "O", "O", "O", "O", "O", "O", "O", "O", "O", "O", "O", "O", "O", "O", "O", "O", "O", "Zr", "Zr", "Zr", "Sn", "Sn", "Sn", "Sn", "Sn", "Sn", "Sn", "Zr", "Zr", "Zr", "Ba", "Ba", "Ba", "Sr", "Sr", "Sr", "Ba", "Ba", "Ba", "Ba", "Sr", "Sr", "Sr"], "cell": [[5.878, 0.0, 0.0], [-0.0, 5.878, 0.0], [0.022484, 0.021775, 49.645861]], "positions": [[1.383357, 1.610399, 49.438804], [1.367046, 1.59426, 8.149444], [1.373219, 1.599896, 16.505945], [4.282142, 1.352331, 8.359982], [4.288315, 1.357967, 16.716483], [1.624516, 4.55308, 49.64238], [1.608205, 4.536941, 8.35302], [1.614378, 4.542577, 16.709521], [4.523301, 4.295012, 8.563558], [4.529474, 4.300648, 16.920059], [0.141068, 0.255411, 2.098287], [0.147241, 0.261047, 10.454788], [0.153414, 0.266683, 18.811289], [2.684227, 2.803334, 2.079883], [2.6904, 2.80897, 10.436384], [2.696573, 2.814606, 18.792885], [1.355016, 1.579445, 4.385498], [1.361189, 1.585081, 12.741999], [1.367362, 1.590717, 21.0985], [4.290059, 1.340962, 4.177852], [4.296232, 1.346598, 12.534353], [4.302405, 1.352234, 20.890854], [1.594114, 4.542674, 4.178649], [1.600287, 4.54831, 12.53515], [1.60646, 4.553946, 20.891651], [4.529157, 4.304191, 3.971003], [4.53533, 4.309827, 12.327504], [4.541503, 4.315463, 20.684005], [5.743105, 5.628225, 6.258214], [5.749278, 5.633861, 14.614715], [3.199946, 3.080302, 6.276618], [3.206119, 3.085938, 14.633119], [3.212292, 3.091574, 22.98962], [-0.0, -0.0, -0.0], [0.006173, 0.005636, 8.356501], [0.012346, 0.011272, 16.713002], [2.945173, 2.944636, 8.356501], [2.951346, 2.950272, 16.713002], [0.003087, 0.002818, 4.178251], [0.00926, 0.008454, 12.534752], [0.015433, 0.01409, 20.891253], [2.942087, 2.941818, 4.178251], [2.94826, 2.947454, 12.534752], [2.954433, 2.95309, 20.891253], [2.981454, 5.838126, 2.089467], [2.987627, 5.843762, 10.445968], [2.9938, 5.849398, 18.802469], [0.167393, 2.773011, 2.088978], [0.173566, 2.778647, 10.445479], [0.179739, 2.784283, 18.80198], [2.90272, 0.04551, 6.267034], [2.908893, 0.051146, 14.623535], [5.71678, 3.110625, 6.267523], [5.722953, 3.116261, 14.624024], [5.729126, 3.121897, 22.980525], [1.412622, 1.576775, 24.775142], [1.414317, 1.578706, 32.979906], [1.416012, 1.580637, 41.18467], [4.376548, 1.452257, 25.035214], [4.378243, 1.454188, 33.239978], [4.379938, 1.456119, 41.444742], [4.359149, 1.436275, 0.003645], [1.53625, 4.457707, 25.027924], [1.537945, 4.459638, 33.232688], [1.53964, 4.461569, 41.437452], [4.500177, 4.333188, 25.287996], [4.501872, 4.335119, 33.49276], [4.503567, 4.33705, 41.697524], [4.482778, 4.317206, 0.256427], [0.176677, 0.2395, 27.097263], [0.178372, 0.241431, 35.302027], [0.180067, 0.243362, 43.506791], [2.728285, 2.801816, 27.068259], [2.72998, 2.803747, 35.273023], [2.731675, 2.805678, 43.477787], [1.395381, 1.561815, 29.390377], [1.397076, 1.563746, 37.595141], [1.398771, 1.565677, 45.799905], [4.392425, 1.436038, 29.129173], [4.39412, 1.437969, 37.333937], [4.395815, 1.4399, 45.538701], [1.522069, 4.475856, 29.138729], [1.523764, 4.477787, 37.343493], [1.525459, 4.479718, 45.548257], [4.519112, 4.350079, 28.877525], [4.520807, 4.35201, 37.082289], [4.522502, 4.353941, 45.287053], [5.736121, 5.670464, 22.965874], [5.737816, 5.672395, 31.170638], [5.739511, 5.674326, 39.375402], [5.741206, 5.676257, 47.580166], [3.186208, 3.110078, 31.199643], [3.187903, 3.112009, 39.404407], [3.189598, 3.11394, 47.609171], [0.017399, 0.015982, 25.031569], [0.019094, 0.017913, 33.236333], [0.020789, 0.019844, 41.441097], [2.956399, 2.954982, 25.031569], [2.958094, 2.956913, 33.236333], [2.959789, 2.958844, 41.441097], [2.939, 2.939, 0.0], [0.018247, 0.016947, 29.133951], [0.019942, 0.018878, 37.338715], [0.021637, 0.020809, 45.543479], [2.957247, 2.955947, 29.133951], [2.958942, 2.957878, 37.338715], [2.960637, 2.959809, 45.543479], [2.973784, 5.877153, 27.082716], [2.975479, 5.879084, 35.28748], [2.977174, 5.881015, 43.492244], [0.049888, 2.921258, 27.082673], [0.051583, 2.923189, 35.287437], [0.053278, 2.92512, 43.492201], [2.939014, 0.032811, 22.980421], [2.940709, 0.034742, 31.185185], [2.942404, 0.036673, 39.389949], [2.944099, 0.038604, 47.594713], [5.864606, 2.990637, 31.185229], [5.866301, 2.992568, 39.389993], [5.867996, 2.994499, 47.594757]]}, "structure_after_relaxing_A": {"symbols": ["O", "O", "O", "O", "O", "O", "O", "O", "O", "O", "O", "O", "O", "O", "O", "O", "O", "O", "O", "O", "O", "O", "O", "O", "O", "O", "O", "O", "O", "O", "O", "O", "O", "Zr", "Zr", "Zr", "Hf", "Hf", "Hf", "Hf", "Hf", "Zr", "Zr", "Zr", "Ba", "Ba", "Ba", "Pb", "Pb", "Pb", "Ba", "Ba", "Pb", "Pb", "Pb", "O", "O", "O", "O", "O", "O", "O", "O", "O", "O", "O", "O", "O", "O", "O", "O", "O", "O", "O", "O", "O", "O", "O", "O", "O", "O", "O", "O", "O", "O", "O", "O", "O", "O", "O", "O", "O", "O", "O", "Zr", "Zr", "Zr", "Sn", "Sn", "Sn", "Sn", "Sn", "Sn", "Sn", "Zr", "Zr", "Zr", "Ba", "Ba", "Ba", "Sr", "Sr", "Sr", "Ba", "Ba", "Ba", "Ba", "Sr", "Sr", "Sr"], "cell": [[5.878, 0.0, 0.0], [0.0, 5.878, 0.0], [0.022484, 0.021775, 49.645861]], "positions": [[1.434198, 1.568676, 49.430679], [1.367046, 1.59426, 8.149444], [1.38238, 1.591604, 16.503063], [4.282142, 1.352331, 8.359982], [4.295407, 1.366981, 16.715249], [1.523042, 4.448134, 49.634064], [1.608205, 4.536941, 8.35302], [1.60698, 4.536045, 16.705799], [4.523301, 4.295012, 8.563558], [4.520183, 4.309985, 16.916832], [0.15113, 0.252315, 2.100386], [0.147241, 0.261047, 10.454788], [0.15461, 0.2679, 18.805703], [2.675838, 2.79617, 2.069957], [2.6904, 2.80897, 10.436384], [2.695407, 2.818355, 18.793365], [1.342074, 1.594705, 4.377302], [1.361189, 1.585081, 12.741999], [1.355434, 1.603625, 21.087453], [4.277274, 1.331903, 4.168402], [4.296232, 1.346598, 12.534353], [4.288534, 1.341944, 20.878447], [1.605599, 4.556688, 4.177057], [1.600287, 4.54831, 12.53515], [1.617724, 4.567426, 20.890864], [4.533534, 4.299533, 3.97642], [4.53533, 4.309827, 12.327504], [4.549921, 4.305508, 20.67287], [5.744169, 5.631082, 6.256533], [5.749278, 5.633861, 14.614715], [3.195961, 3.07639, 6.269577], [3.206119, 3.085938, 14.633119], [3.222822, 3.101868, 22.983246], [-0.00828, -0.022554, 0.005717], [0.006173, 0.005636, 8.356501], [0.012665, 0.012118, 16.710005], [2.945173, 2.944636, 8.356501], [2.950596, 2.950701, 16.710808], [0.000569, 0.004102, 4.176141], [0.00926, 0.008454, 12.534752], [0.015887, 0.012336, 20.88167], [2.94104, 2.946309, 4.174195], [2.94826, 2.947454, 12.534752], [2.954608, 2.950593, 20.883161], [2.969162, 5.84486, 2.085241], [2.987627, 5.843762, 10.445968], [2.993056, 5.848344, 18.793866], [0.167914, 2.754121, 2.062244], [0.173566, 2.778647, 10.445479], [0.174648, 2.784536, 18.806304], [2.901331, 0.048742, 6.265776], [2.908893, 0.051146, 14.623535], [5.717697, 3.112151, 6.256565], [5.722953, 3.116261, 14.624024], [5.736933, 3.127996, 22.992943], [1.470878, 1.522908, 24.830713], [1.414317, 1.578706, 32.979906], [1.417161, 1.579976, 41.188352], [4.391252, 1.467606, 25.062732], [4.378243, 1.454188, 33.239978], [4.38072, 1.454793, 41.44538], [4.376937, 1.458811, 0.004939], [1.52722, 4.447367, 25.039206], [1.537945, 4.459638, 33.232688], [1.541194, 4.460955, 41.438935], [4.489385, 4.34715, 25.268373], [4.501872, 4.335119, 33.49276], [4.505398, 4.335585, 41.69835], [4.414922, 4.385645, 0.211217], [0.166037, 0.224626, 27.103584], [0.178372, 0.241431, 35.302027], [0.178297, 0.239681, 43.50932], [2.737206, 2.822156, 27.072926], [2.72998, 2.803747, 35.273023], [2.7374, 2.807607, 43.481508], [1.388867, 1.568038, 29.384891], [1.397076, 1.563746, 37.595141], [1.390708, 1.575979, 45.79675], [4.386313, 1.432464, 29.130075], [4.39412, 1.437969, 37.333937], [4.389168, 1.429438, 45.54383], [1.525895, 4.482849, 29.146344], [1.523764, 4.477787, 37.343493], [1.539748, 4.490936, 45.553101], [4.52427, 4.345788, 28.887198], [4.520807, 4.35201, 37.082289], [4.536237, 4.344104, 45.30474], [5.740038, 5.649402, 22.953009], [5.737049, 5.675702, 31.173218], [5.739511, 5.674326, 39.375402], [5.75967, 5.697449, 47.587184], [3.186159, 3.108931, 31.201614], [3.187903, 3.112009, 39.404407], [3.176729, 3.095551, 47.616925], [0.025092, 0.039755, 25.041352], [0.019094, 0.017913, 33.236333], [0.021976, 0.018589, 41.442158], [2.949747, 2.956958, 25.033276], [2.958094, 2.956913, 33.236333], [2.961286, 2.958086, 41.442943], [2.946415, 2.940655, 0.014622], [0.016466, 0.017851, 29.139555], [0.019942, 0.018878, 37.338715], [0.02541, 0.020784, 45.546675], [2.9574, 2.958795, 29.13659], [2.958942, 2.957878, 37.338715], [2.961975, 2.957829, 45.550259], [2.971998, 5.879677, 27.085319], [2.975479, 5.879084, 35.28748], [2.980611, 5.8789, 43.496285], [0.046735, 2.931654, 27.084693], [0.051583, 2.923189, 35.287437], [0.055371, 2.923298, 43.495953], [2.927453, 0.050254, 22.967074], [2.939543, 0.03655, 31.186696], [2.942404, 0.036673, 39.389949], [2.945636, 0.036612, 47.606416], [5.863371, 2.991965, 31.186997], [5.866301, 2.992568, 39.389993], [5.870251, 2.979664, 47.607287]]}}, "run_times": ["r²SCAN relaxation of a strained layer in the DFT code, 4 runs (20 atoms): 75 to 161 s each on 16 vCPUs (AMD EPYC, Intel Xeon).", "r²SCAN bands and permittivity of a strained layer in the DFT code, 2 runs (20 atoms): 116 to 219 s each on 16 vCPUs (AMD EPYC, Intel Xeon).", "r²SCAN, HSE06, dielectric-dependent hybrid and spin–orbit levels of a strained layer in the DFT code, 2 runs (20 atoms): 171 to 258 s each on 16 vCPUs (AMD EPYC).", "r²SCAN relaxation of the superlattice (120 atoms): 452 s on 16 vCPUs (Intel Xeon)."]}